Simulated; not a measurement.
{"formula": "Zr6CuSe2", "space_group": "P-62m", "property": "Bader charges", "method": {"name": "r²SCAN, with Bader's analysis of the density", "program": "our DFT code", "known_error": "In our tests on over 100 crystals, our DFT code's and VASP's mean charges of an element differed by 0.01 e in the median, and by about 0.3 e at most, in perchlorates, where our DFT code's match a calculation with all the electrons."}, "notes": ["Sites are numbered by element in the order of the structure's list, and are given only where an element's atoms differ by 0.05 e or more.", "A Bader charge is not an oxidation state: in a salt it's usually smaller, and in an alloy it also counts how the atoms share the space.", "Our own script averages the atoms' charges, and gives any maximum of the density on a bond between two like atoms of a non-metal or metalloid to those atoms.", "Electrons between the atoms, as in an electride, count as an atom's unless the density has a maximum there."], "caution": "The crystal's structure or ground state is in some doubt; see the notes after the results.", "values": {"mean_charges_e": {"Zr": 0.84, "Cu": -1.73, "Se": -1.64}, "charges_of_unlike_sites_e": {"Zr1": 0.75, "Zr2": 0.92}, "mean_basin_volumes_Å3": {"Zr": 18.2, "Cu": 19.4, "Se": 24.3}}, "structure": {"cell": {"a": 7.417, "c": 3.72}, "sites": [["Zr", "3f", 0.4157, 0, 0], ["Zr", "3g", 0.7517, 0, 0.5], ["Cu", "1a", 0, 0, 0], ["Se", "2d", "1/3", "2/3", 0.5]], "relaxed_in": "r²SCAN", "starting_structure": "a calculated one from the Alexandria database"}, "ground_state": {"method": "r²SCAN", "program": "our DFT code", "energy_above_hull_meV_per_atom": 23, "magnetic_order": "none"}, "notes_on_the_results": {"notes": ["The remaining notes are on the crystal's structure and ground state.", "The crystal lies 23 meV per atom above another structure of this formula, one built by analogy with a form of Zr₆FeSe₂, in space group Pnnm."]}, "run_times": {"this_property": ["Our DFT code, r²SCAN single point with Bader charges (9 atoms, 637 k-points): 23 s on 4 vCPUs (AMD EPYC)."]}}